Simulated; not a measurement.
{"material": "amorphous SiO₂/largely crystalline HfO₂ with an oxide layer of 50% Rb and 50% Tb", "family": "dipole layers between amorphous silica and largely crystalline hafnia", "design": {"dopant": "Rb", "codopant": "Tb", "share": 50}, "added_cations_1e14_per_cm2": {"Rb": 3.63, "Tb": 3.63}, "method": "Learned potentials made this structure. NEP89 quenched the two films, and PET-MAD relaxed them, and then, with every mass set to 25 u, melted the middle of the stack at 5000 K, held it at 3200 K for 4.5 ps, cooled it to 1400 K in 9 ps and then to 100 K, and relaxed it. r²SCAN in our DFT code at 500 eV (PAW, Γ point, dipole correction) then relaxed it for up to 12 steps, towards 0.12 eV/Å. Atoms tagged 0 stayed where the potentials put them, and those tagged 2 moved as one body. The undoped stacks' and crystalline oxides' values were calculated beforehand in our DFT code, with the same PAW files. A threshold shift is the vacuum step of a blank, which is the same stack with a layer of HfO₂, less this stack's. The learned potential is poor for open 4f shells, so it melted Y in place of Tb, and only the DFT relaxation tells the two apart. There Tb is trivalent, with its 4f electrons held in the core, so their levels are left out of the gap.", "check_against_measurements": "This method missed its check: for six elements, differences between mean shifts were 0.32 V off, where 0.25 was allowed and predicting no change gives 0.44. That supports a large change's direction, and not its size. The other quantities are unchecked. No measured shift was compared for Rb. No measured shift was compared for Tb.", "limits": "There is no silicon channel, gate metal or fixed charge, and the layer was put at the interface by hand. The potentials have no explicit long-range electrostatics. PET-MAD's energies favour large dipoles more than r²SCAN's do, so it probably exaggerates differences between layers. The slab's free faces can set its gap. The melt's height is fixed by an assumed volume for each oxide, which the added thickness mostly repeats.", "note": "This is one small glass. Its step scatters from glass to glass by 0.6 to 1.2 V, depending on the layer, so only the mean of many is a prediction. A state's shares are as our DFT code divides it among the atoms, and another division would give other shares.", "caution": "Some of these results are doubtful; see the notes after them.", "zero_of_the_shifts": "The blank only adds HfO₂ to HfO₂, which should shift nothing, yet its vacuum step lies 0.26 ± 0.05 V from that of the stack with no layer, for an unknown cause. So the zero of these shifts is unsure by about that much, and those from the blank were mostly more negative than the measured ones.", "threshold_shift_of_all_cells_V": {"mean": -1.155, "standard_error": 0.095, "cells": 125, "mean_from_the_stack_with_no_layer": -0.887}, "r2SCAN": {"vacuum_step_hafnia_less_silica_eV": 0.099, "slab_gap_eV": 3.247, "highest_filled_state_shares": {"O": 0.91, "Si": 0.04, "Hf": 0.02, "Tb": 0.0, "Rb": 0.03}, "lowest_empty_state_shares": {"O": 0.66, "Si": 0.28, "Hf": 0.0, "Tb": 0.01, "Rb": 0.05}, "threshold_shift_V": -1.624, "largest_force_left_eV_per_angstrom": 0.102, "dopants": {"Rb": {"effective_coordination_number": 5.3, "oxygen_bond_angstrom": 2.975, "share_of_its_oxygens_on_Si": 0.71, "share_of_its_oxygens_on_Hf": 0.43}, "Tb": {"effective_coordination_number": 5.41, "oxygen_bond_angstrom": 2.27, "share_of_its_oxygens_on_Si": 0.61, "share_of_its_oxygens_on_Hf": 0.5}}, "Si_O_Si_bridges": 41, "oxygens_on_one_Si": 14, "O_O_bonds": 0}, "structure_from_the_learned_potentials": {"cell_angstrom": [10.5, 10.5, 29.0], "elements": "O Si Si O O O Si O O O O Si O Si Si O Si Si O O O Si Si O O O O O O O O O Si O O O Si Si O O O Si O O O O Si O Si O Si O O O O Si O O Si Si O O Si Si O O Si O Si O O O Hf O O Hf O O Hf O O O Hf Hf Hf O O Hf O O Hf O O Hf O O O Hf O O O O O O Hf Hf O O O O O O O O O O O Hf Hf O O O O O O Hf Hf O O Hf O O Hf Hf Hf O O O O Hf O Hf Hf Hf Tb Tb O Tb O O Tb O Rb Rb O O Rb O O Rb", "tags": "1101111001111010111110111011011110010100000000110000011001111100100100001221221122211221221112221111111221112112122212211121221222112222211112211111111111111111", "positions_angstrom": [[1.342, 2.165, 9.133], [1.713, 8.374, 9.275], [0.545, 3.571, 8.668], [3.142, 2.059, 13.468], [0.173, 4.346, 10.023], [0.504, 7.839, 10.147], [6.401, 1.195, 11.866], [4.433, 6.752, 5.081], [5.133, 9.379, 5.577], [2.032, 9.921, 9.775], [4.802, 5.462, 9.311], [10.11, 4.578, 11.565], [1.634, 1.242, 11.554], [8.955, 9.348, 6.718], [9.536, 7.427, 10.695], [5.259, 4.156, 5.137], [6.712, 6.42, 13.743], [1.144, 6.319, 16.542], [6.646, 5.495, 12.328], [7.394, 9.752, 9.428], [8.685, 3.821, 11.755], [8.358, 6.497, 7.971], [6.343, 9.55, 14.068], [7.943, 0.89, 11.712], [5.53, 0.884, 10.438], [4.256, 7.725, 7.518], [9.771, 6.194, 11.73], [0.704, 0.672, 13.926], [6.817, 6.023, 7.895], [5.556, 9.586, 15.471], [1.728, 3.558, 19.289], [0.619, 4.435, 12.765], [6.359, 0.508, 9.088], [9.848, 2.943, 7.694], [9.446, 10.3, 7.932], [7.888, 9.98, 14.334], [4.066, 5.213, 5.515], [1.174, 0.826, 10.095], [5.896, 3.523, 7.547], [5.955, 1.586, 5.622], [10.474, 4.151, 5.404], [6.244, 3.152, 6.001], [1.408, 8.662, 7.755], [2.59, 8.597, 5.514], [10.284, 9.016, 5.792], [8.441, 7.936, 7.291], [7.1, 4.115, 11.567], [10.047, 0.497, 10.225], [6.064, 0.06, 6.235], [7.864, 3.404, 5.815], [1.165, 8.214, 6.221], [2.559, 4.74, 5.067], [1.379, 4.453, 7.57], [7.657, 1.532, 8.89], [6.213, 2.835, 12.11], [1.242, 4.994, 6.019], [0.971, 6.608, 6.05], [2.772, 7.068, 9.337], [2.156, 0.892, 13.129], [8.709, 0.296, 9.282], [8.884, 8.612, 11.466], [6.881, 4.223, 9.941], [9.262, 3.897, 6.479], [3.867, 6.323, 8.308], [5.753, 0.152, 12.966], [5.434, 0.229, 7.735], [4.122, 8.143, 5.92], [8.77, 6.65, 9.497], [6.134, 4.733, 8.608], [9.126, 5.378, 7.121], [7.634, 10.082, 6.078], [3.843, 5.244, 7.114], [4.244, 10.208, 16.864], [5.583, 7.591, 22.116], [5.582, 10.314, 21.922], [9.161, 4.296, 19.863], [9.083, 7.59, 22.114], [7.335, 5.104, 23.877], [1.671, 9.306, 14.965], [5.615, 6.126, 17.978], [9.085, 10.314, 21.923], [0.332, 2.664, 23.927], [9.083, 3.812, 23.504], [5.756, 5.071, 19.74], [6.931, 2.457, 18.366], [3.832, 5.105, 23.877], [9.081, 2.34, 22.114], [3.932, 7.224, 18.125], [3.832, 7.913, 23.929], [7.332, 2.663, 23.933], [8.998, 0.372, 19.552], [9.15, 2.528, 18.98], [8.787, 5.492, 18.387], [9.084, 9.061, 23.506], [0.333, 7.913, 23.929], [0.334, 10.355, 23.88], [7.478, 9.186, 19.702], [2.193, 1.654, 19.722], [2.998, 8.518, 16.819], [7.209, 1.16, 20.241], [7.325, 6.459, 20.311], [2.377, 5.733, 17.521], [0.383, 1.059, 20.288], [0.332, 5.105, 23.877], [2.083, 3.811, 23.504], [8.631, 7.511, 19.105], [3.912, 5.987, 20.105], [10.044, 9.076, 19.291], [7.333, 10.354, 23.88], [2.409, 0.298, 18.329], [1.685, 7.104, 15.179], [9.084, 5.064, 21.92], [3.996, 1.102, 20.358], [2.084, 10.314, 21.923], [5.583, 5.065, 21.921], [5.583, 2.34, 22.117], [7.299, 3.471, 16.768], [5.583, 3.811, 23.504], [7.332, 6.476, 22.404], [0.307, 7.373, 17.459], [0.143, 6.031, 20.242], [2.308, 7.649, 19.284], [2.083, 2.339, 22.115], [4.792, 8.931, 18.631], [3.833, 2.664, 23.93], [3.832, 1.224, 22.406], [1.273, 9.052, 18.268], [7.333, 7.913, 23.931], [2.082, 5.065, 21.921], [2.083, 9.061, 23.505], [0.136, 5.234, 15.904], [0.5, 9.875, 16.56], [0.332, 6.475, 22.403], [5.584, 9.061, 23.506], [0.331, 1.225, 22.404], [2.082, 7.591, 22.113], [3.833, 10.355, 23.881], [5.584, 0.852, 18.023], [2.938, 0.348, 15.646], [1.952, 5.49, 19.665], [5.217, 3.483, 18.734], [7.332, 1.225, 22.406], [3.832, 6.476, 22.403], [5.742, 10.253, 19.797], [10.402, 6.342, 13.986], [8.915, 9.344, 16.198], [2.595, 9.775, 13.169], [7.418, 5.626, 16.512], [6.289, 8.011, 13.406], [7.289, 3.794, 20.066], [9.484, 10.218, 12.768], [8.444, 0.438, 17.662], [3.224, 3.846, 11.605], [10.396, 2.439, 16.227], [10.305, 8.627, 14.22], [7.968, 7.746, 17.281], [4.283, 3.41, 15.557], [8.223, 6.353, 14.383], [5.812, 5.787, 14.899], [4.441, 8.724, 11.351]]}, "structure_after_r2SCAN": {"cell_angstrom": [10.5, 10.5, 29.0], "elements": "O Si Si O O O Si O O O O Si O Si Si O Si Si O O O Si Si O O O O O O O O O Si O O O Si Si O O O Si O O O O Si O Si O Si O O O O Si O O Si Si O O Si Si O O Si O Si O O O Hf O O Hf O O Hf O O O Hf Hf Hf O O Hf O O Hf O O Hf O O O Hf O O O O O O Hf Hf O O O O O O O O O O O Hf Hf O O O O O O Hf Hf O O Hf O O Hf Hf Hf O O O O Hf O Hf Hf Hf Tb Tb O Tb O O Tb O Rb Rb O O Rb O O Rb", "tags": "1101111001111010111110111011011110010100000000110000011001111100100100001221221122211221221112221111111221112112122212211121221222112222211112211111111111111111", "positions_angstrom": [[1.35, 2.178, 9.156], [1.73, 8.383, 9.274], [0.545, 3.571, 8.668], [3.277, 1.961, 13.372], [0.175, 4.389, 9.981], [0.536, 7.838, 10.16], [6.47, 1.136, 11.832], [4.433, 6.752, 5.081], [5.133, 9.379, 5.577], [2.068, 9.932, 9.754], [4.805, 5.463, 9.306], [10.137, 4.565, 11.526], [1.569, 1.188, 11.582], [8.955, 9.348, 6.718], [9.562, 7.413, 10.688], [5.259, 4.156, 5.137], [6.799, 6.355, 13.71], [1.376, 6.149, 16.423], [6.694, 5.442, 12.295], [7.386, 9.722, 9.396], [8.729, 3.785, 11.706], [8.358, 6.497, 7.971], [6.5, 9.476, 14.017], [8.006, 0.822, 11.587], [5.546, 0.849, 10.433], [4.256, 7.725, 7.518], [9.787, 6.172, 11.711], [0.833, 0.623, 13.983], [6.817, 6.023, 7.895], [5.749, 9.471, 15.43], [2.02, 3.331, 19.164], [0.691, 4.4, 12.68], [6.364, 0.487, 9.077], [9.848, 2.943, 7.694], [9.446, 10.3, 7.932], [8.044, 9.924, 14.252], [4.066, 5.213, 5.515], [1.187, 0.817, 10.09], [5.896, 3.523, 7.547], [5.955, 1.586, 5.622], [10.474, 4.151, 5.404], [6.244, 3.152, 6.001], [1.408, 8.662, 7.755], [2.59, 8.597, 5.514], [10.284, 9.016, 5.792], [8.441, 7.936, 7.291], [7.141, 4.066, 11.54], [10.075, 0.462, 10.193], [6.064, 0.06, 6.235], [7.864, 3.404, 5.815], [1.165, 8.214, 6.221], [2.559, 4.74, 5.067], [1.379, 4.453, 7.57], [7.654, 1.509, 8.87], [6.294, 2.77, 12.099], [1.242, 4.994, 6.019], [0.971, 6.608, 6.05], [2.782, 7.071, 9.334], [2.234, 0.825, 13.112], [8.703, 0.276, 9.303], [8.904, 8.607, 11.434], [6.886, 4.193, 9.924], [9.262, 3.897, 6.479], [3.867, 6.323, 8.308], [5.87, 0.08, 12.94], [5.434, 0.229, 7.735], [4.122, 8.143, 5.92], [8.802, 6.646, 9.484], [6.134, 4.733, 8.608], [9.126, 5.378, 7.121], [7.634, 10.082, 6.078], [3.843, 5.244, 7.114], [4.403, 10.05, 16.825], [5.82, 7.315, 22.011], [5.819, 10.038, 21.818], [9.348, 4.115, 19.752], [9.32, 7.314, 22.01], [7.572, 4.829, 23.772], [1.842, 9.18, 14.926], [5.835, 5.926, 17.889], [9.322, 10.038, 21.818], [0.569, 2.388, 23.822], [9.32, 3.536, 23.399], [5.962, 4.823, 19.629], [7.171, 2.228, 18.239], [4.069, 4.829, 23.772], [9.318, 2.064, 22.01], [4.15, 7.025, 18.015], [4.069, 7.637, 23.824], [7.57, 2.387, 23.828], [9.228, 0.174, 19.48], [9.403, 2.33, 18.907], [9.002, 5.29, 18.248], [9.321, 8.785, 23.401], [0.57, 7.637, 23.824], [0.571, 10.08, 23.775], [7.697, 8.961, 19.6], [2.441, 1.439, 19.632], [3.2, 8.344, 16.722], [7.438, 0.936, 20.147], [7.577, 6.183, 20.201], [2.609, 5.543, 17.376], [0.642, 0.8, 20.165], [0.569, 4.83, 23.772], [2.321, 3.535, 23.399], [8.831, 7.308, 19.008], [4.134, 5.763, 20.004], [10.237, 8.864, 19.181], [7.57, 10.078, 23.775], [2.66, 0.077, 18.236], [1.873, 6.983, 15.061], [9.322, 4.789, 21.815], [4.233, 0.855, 20.256], [2.321, 10.038, 21.818], [5.821, 4.789, 21.816], [5.821, 2.064, 22.012], [7.519, 3.26, 16.648], [5.821, 3.536, 23.399], [7.57, 6.2, 22.299], [0.549, 7.193, 17.352], [0.377, 5.776, 20.131], [2.521, 7.424, 19.174], [2.321, 2.063, 22.01], [4.998, 8.719, 18.549], [4.07, 2.388, 23.825], [4.07, 0.949, 22.3], [1.48, 8.848, 18.209], [7.571, 7.637, 23.826], [2.319, 4.789, 21.816], [2.32, 8.785, 23.4], [0.357, 5.081, 15.78], [0.691, 9.706, 16.516], [0.569, 6.199, 22.298], [5.821, 8.785, 23.401], [0.569, 0.949, 22.299], [2.32, 7.315, 22.008], [4.07, 10.079, 23.776], [5.794, 0.643, 17.942], [3.141, 0.197, 15.554], [2.19, 5.261, 19.562], [5.425, 3.266, 18.584], [7.569, 0.949, 22.301], [4.069, 6.2, 22.298], [5.963, 10.037, 19.702], [10.507, 6.274, 13.944], [9.078, 9.224, 16.128], [2.648, 9.706, 13.072], [7.576, 5.447, 16.435], [6.417, 7.946, 13.347], [7.492, 3.551, 19.93], [9.64, 10.202, 12.719], [8.602, 0.292, 17.604], [3.256, 3.804, 11.59], [10.64, 2.326, 16.227], [10.458, 8.553, 14.135], [8.19, 7.567, 17.183], [4.454, 3.259, 15.537], [8.317, 6.264, 14.33], [5.89, 5.727, 14.857], [4.528, 8.622, 11.349]]}, "notes_on_the_results": {"known_limit": "Where our DFT code holds a lanthanide's 4f shell in the core, it uses pslibrary's PAW files with an added f projector. That projector was set by agreement with VASP, so a repeat in VASP isn't wholly independent. "}, "run_times": ["melt and quench of 2 cells with the learned potential PET-MAD, 64 runs (160 atoms): 2,003 to 4,885 s each on 4 vCPUs (AMD EPYC, Intel Xeon).", "r²SCAN relaxation in our DFT code, 125 runs (160 atoms): 117 to 984 s each on 16 vCPUs (AMD EPYC, Intel Xeon).", "HSE06 single point in our DFT code, 4 runs (160 atoms): 508 to 634 s each on 16 vCPUs (AMD EPYC)."]}